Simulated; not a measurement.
{"formula": "TiV2Ga2", "space_group": "P4/mbm", "property": "orbital make-up of the electronic states", "method": {"name": "r²SCAN, with Löwdin's projections of the states", "program": "our DFT code", "known_error": "In our tests on 61 crystals, our DFT code and VASP agreed within 0.05 eV on a centre and 1 point on a share nine times in ten, but another choice of orbitals often changes a share by 10 to 60% of itself, and typically moves a centre by 0.1 eV, or by 0.3 for an early metal's d and 0.7 for a metal's p."}, "notes": ["Our DFT code projects the states on free atoms' orbitals, made orthogonal by Löwdin's method, and our own script averages over energy, so counts and shares are approximate.", "A shell's centre is the mean energy of the middle 80% of its filled states, over all its element's atoms, and its marks are the means around their 10% and 90% points. Its count includes its share of the bonds, so a formally empty shell has one too.", "Energies are from the Fermi level, and states are counted down to −17 eV. A shell may have gaps between its marks, so its centre is a mean and needn't be a level. Weight in a distant band can pull a mark far out, and the centre too.", "Densities of states are of both spins, and are converged to about 5%, except beside narrow peaks and in dips. Those at the Fermi level are averaged over about 0.1 eV, so beside a steep edge they take in its tail.", "The rest of the states lies in shells that aren't named, such as most elements' outer s, or in no orbital, as between the atoms. Most metals' empty p shells aren't projected on, so their neighbours' counts and shares take in part of that weight.", "The remaining notes are on the crystal's structure and ground state.", "r²SCAN can give a metal moments that are too large, or that the real one lacks, and can choose the wrong order."], "caution": "The crystal's structure or ground state is in some doubt; see the notes after the results.", "structure": {"cell": {"a": 6.797, "c": 3.268}, "sites": [["Ti", "2a", 0, 0, 0], ["V", "4h", 0.1733, 0.6733, 0.5], ["Ga", "4g", 0.372, 0.872, 0]], "relaxed_in": "r²SCAN", "starting_structure": "a calculated one from the Alexandria database"}, "values": {"filled_shells": {"Ti 3d": {"electrons_per_atom": 2.8, "centre_eV": -1.28, "lower_mark_eV": -3.7, "upper_mark_eV": -0.3}, "V 3d": {"electrons_per_atom": 4.0, "centre_eV": -1.39, "lower_mark_eV": -3.7, "upper_mark_eV": -0.4}, "Ga 4s": {"electrons_per_atom": 1.1, "centre_eV": -6.97, "lower_mark_eV": -9.3, "upper_mark_eV": -3.5}, "Ga 4p": {"electrons_per_atom": 2.5, "centre_eV": -2.92, "lower_mark_eV": -6.7, "upper_mark_eV": -1.1}}, "states_at_the_fermi_level_per_eV_per_atom": 0.49, "mean_states_per_eV_per_atom_in_ranges_from_the_fermi_level": {"−1.5 to 0 eV": 1.04, "−0.3 to 0 eV": 0.62, "0 to 0.3 eV": 0.54, "0 to 1.5 eV": 0.76}, "shares_at_the_fermi_level_percent": {"V 3d": 57, "Ti 3d": 31, "Ga 4p": 8, "Ga 4s": 1, "the rest": 4}, "states_at_the_fermi_level_per_eV_per_atom_of_its_element": {"Ti 3d": 0.76, "V 3d": 0.69, "Ga 4s": 0.009, "Ga 4p": 0.095}}, "ground_state": {"method": "r²SCAN", "program": "our DFT code", "energy_above_hull_meV_per_atom": 99, "magnetic_order": "antiferromagnetic"}, "notes_on_the_results": {"notes": ["Within 1.5 eV of the Fermi level the density of states, per eV and atom and averaged over about 0.1 eV, is highest (1.52) at the upper end of that range. Within 1.5 eV of the Fermi level it is lowest (0.46) at +0.40 eV.", "The remaining notes are on the crystal's structure and ground state.", "In its magnetic order, a distortion shifts atoms by up to 0.02 Å, which is averaged out in the structure that is given."]}, "run_times": {"this_property": ["Our DFT code, r²SCAN single point with density of states (20 atoms, 176 k-points, 980-point k-mesh for the density of states, spin-polarised): 96 s on 16 vCPUs (Intel Xeon)."]}}